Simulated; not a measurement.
{"formula": "La3RuPd2", "space_group": "Cmmm", "property": "Bader charges", "method": {"name": "r²SCAN, with Bader's analysis of the density", "program": "our DFT code", "known_error": "In our tests on over 100 crystals, our DFT code's and VASP's mean charges of an element differed by 0.01 e in the median, and by about 0.3 e at most, in perchlorates, where our DFT code's match a calculation with all the electrons."}, "notes": ["Sites are numbered by element in the order of the structure's list, and are given only where an element's atoms differ by 0.05 e or more.", "A Bader charge is not an oxidation state: in a salt it's usually smaller, and in an alloy it also counts how the atoms share the space.", "Our own script averages the atoms' charges, and gives any maximum of the density on a bond between two like atoms of a non-metal or metalloid to those atoms.", "Electrons between the atoms, as in an electride, count as an atom's unless the density has a maximum there."], "structure": {"cell": {"a": 5.15, "b": 15.209, "c": 7.31}, "sites": [["La", "4k", 0, 0, 0.24], ["La", "8n", 0, 0.3294, 0.2393], ["Ru", "4i", 0, 0.1707, 0], ["Pd", "2b", 0.5, 0, 0], ["Pd", "2c", 0.5, 0, 0.5], ["Pd", "4j", 0, 0.1607, 0.5]], "relaxed_in": "r²SCAN", "starting_structure": "a calculated one from the Alexandria database"}, "values": {"mean_charges_e": {"La": 1.31, "Ru": -1.44, "Pd": -1.25}, "charges_of_unlike_sites_e": {"La1": 1.35, "La2": 1.3}, "mean_basin_volumes_Å3": {"La": 21.7, "Ru": 25.8, "Pd": 26.1}}, "ground_state": {"method": "r²SCAN", "program": "our DFT code", "energy_above_hull_meV_per_atom": 69, "magnetic_order": "none"}, "run_times": {"this_property": ["Our DFT code, r²SCAN single point with Bader charges (12 atoms, 320 k-points): 30 s on 16 vCPUs (Intel Xeon)."]}}